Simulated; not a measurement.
{"formula": "La2AmO5", "space_group": "C2/c", "property": "refractive index and optical absorption", "method": {"name": "r²SCAN by independent particles, moved to HSE06's gap, without excitons, local fields, phonons or spin–orbit coupling", "program": "dft", "known_error": "We have no test on magnets, and in our tests on 54 other crystals with direct gaps over 1.2 eV, it missed the refractive index measured below the gap by 3% on average."}, "notes": ["Spin–orbit coupling, which is left out, splits a partly filled f shell, and may change the gap and this spectrum markedly.", "The onsets share the error of HSE06's gap. We have no test on such magnets, and in our tests on four magnetic dioxides of actinides HSE06 missed the measured gap by 0.3 eV on average.", "Coordinates of k are in the reciprocal axes of the conventional cell.", "The remaining notes are on the crystal's structure and ground state.", "Nearly all the compounds of Am from which the hull is built are copies of like elements' compounds, so a missing competing phase is likelier than usual.", "A partly filled 5f shell has several states in r²SCAN, and a calculation can end in one that is up to 0.1 eV per atom above the lowest, with another gap and another ranking of the magnetic orders. In our tests against measurement, r²SCAN bound trivalent americium too weakly, by about 0.8 eV for each Am atom, and tetravalent by 0.4. So it can make americium divalent where it really isn't.", "r²SCAN puts the filled 5f levels of americium too high and the empty ones too low, so the real gap may be much wider than r²SCAN's, as it was by 1.5 to 2 eV in our tests of three dioxides.", "With spin–orbit coupling a gap in r²SCAN is usually too narrow, so it needn't be nearer the real one than the gap without.", "r²SCAN can choose the wrong magnetic order, or give one to a crystal that really has none."], "caution": "Some of these results are doubtful; see the notes after them.", "values": {"refractive_index_at_long_wavelengths": 2.05, "electronic_permittivity": 4.18, "refractive_index_at_589_nm": 2.1, "refractive_index_at_589_nm_by_polarisation": {"at 36° from c": 2.07, "along b": 2.1, "at 16° from a": 2.14}, "birefringence_at_long_wavelengths": 0.071, "birefringence_at_589_nm": 0.076, "abbe_number": null, "onset_of_direct_absorption_at_1_per_μm_eV": 2.93, "onset_above_band_gap_eV": 0.27, "onset_of_direct_absorption_at_10_per_μm_eV": 5.07, "direct_absorption_at_589_nm_per_μm": 0, "efficiency_of_an_ideal_solar_cell_0.5_μm_thick_by_direct_absorption_percent": 6.1}, "structure": {"cell": {"a": 12.263, "b": 5.75, "c": 7.951, "beta": 110.34}, "sites": [["La", "8f", 0.1728, 0.4694, 0.3317], ["Am", "4a", 0, 0, 0], ["O", "4e", 0, 0.1858, 0.25], ["O", "8f", 0.137, 0.2394, 0.0265], ["O", "8f", 0.1598, 0.2533, 0.605]], "relaxed_in": "r²SCAN", "starting_structure": "a guess, made by putting other elements into another crystal's structure, with its cell estimated from like compounds, by learned potentials and a fit to DFT's volumes"}, "ground_state": {"method": "r²SCAN", "program": "dft", "energy_above_hull_meV_per_atom": 16, "magnetic_order": "ferromagnetic"}, "notes_on_the_results": {"notes": ["Every transition is moved up by 1.87 eV, which makes the least direct gap 2.66 eV, as in HSE06. That is also its band gap.", "The transition across r²SCAN's least direct gap, at a point near k = (0, 0.25, 0), is forbidden or nearly so: its Kane energy 2|p|²/m is under 0.01 eV. No transition at that point up to 3.0 eV higher has a mean Kane energy of 1 eV.", "Some polarisation reaches 1 per μm at 2.76 eV, and at 3.11 eV all of them do, a spread of 0.35 eV. The first polarisation lies along b and the last at 44° from a, 90° apart. In between, the strongest absorption falls back to 1.4 per μm, at 2.89 eV.", "Up to 10 eV, the mean ε₂, smoothed by 0.1 eV, has peaks of 0.85 at 3.5 eV, 3.7 at 7.3 eV and 4.7 at 8.5 eV.", "The mean index rises by 0.0578 from 656 to 486 nm, for an Abbe number of 19.1, which doesn't count, since the crystal absorbs at or near those wavelengths.", "Sunlight (AM1.5G) offers 4.4 mA/cm² above the band gap of 2.66 eV, of which a film 500 nm thick on a mirror, with no reflection at its front, absorbs 2.8. With only the radiative loss of a perfect absorber with that gap, a film's efficiency would be 6.1%. That is as uncertain as the absorption near the edge.", "The shift exceeds the gap that it corrects, so the strength of the absorption near the edge is uncertain. Where that absorption is strong, the index is uncertain too, even at long wavelengths. In a magnet one shift for all transitions is crude, and those within an ion's own shell, which colour many such crystals, are missing. With Am, spin–orbit coupling could lower the edge by anything from almost nothing to about 1.2 eV, and no value from this spectrum is corrected for that. If p, d or f levels of Am form a band edge, spin–orbit coupling mixes them, which can brighten a weak or forbidden transition, though not one that parity forbids, and can shrink the spread between polarisations. r²SCAN misplaces the f levels of La and Am, so the transitions from or to them are unreliable.", "The remaining notes are on the crystal's structure and ground state.", "The ground state's moments on americium are the spins alone, without the orbital moments that spin–orbit coupling brings. The real moments on americium, and their order, may be quite different, or they may vanish."]}, "run_times": {"this_property": ["HSE06 single point with band energies, 2 runs (16 atoms, 30 k-points, bands at 7 k-points, spin-polarised): 6.9 to 7.2 min each on 16 vCPUs (Intel Xeon).", "PBEsol+U single point, 2 runs (16 atoms, 12 k-points, spin-polarised): 23 to 34 s each on 4 vCPUs (Intel Xeon).", "PBEsol+U search for the lowest filling of the orbitals (16 atoms, 12 k-points, spin-polarised, light settings): 99 s on 4 vCPUs (Intel Xeon).", "r²SCAN single point with independent-particle optics, 2 runs (16 atoms, 180 k-points, spin-polarised): 2.5 min (1 k-point for the optics, 94 empty bands) and 21 min (126 empty bands, k·p interpolation between the k-points) on 16 vCPUs (Intel Xeon).", "Together these used 10 vCPU-hours."]}}